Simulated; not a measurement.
{"formula": "Sc8Rh2Al", "space_group": "Imm2", "property": "relaxed structure and formation energy", "method": {"name": "r²SCAN", "program": "dft", "known_error": "On alloys and other crystals with few anions or none in our tests, it missed measured formation enthalpies by 0.05 eV per atom and volumes by 1.5% on average. Its competing phases and elements may have used any of our builds. Put on one zero, their energies agreed within 0.13 meV per atom in nine of ten, but about one magnetic run in fifty ended in another state."}, "notes": ["A learned potential took the relaxation's first steps, and DFT finished it. No distortion of lower symmetry was looked for, except any that an order of spins or orbitals brings, so the crystal may be unstable against one.", "The hull is built from a list of measured and predicted phases of these elements, in the same method. Most of those were relaxed by a learned potential and then loosely by DFT, which in a few left the potential's cell as it was.", "In our tests the cohesive energies of 22 transition metals missed by 0.4 eV per atom on average, and a compound carries its elements' errors in proportion.", "The states at the Fermi level are averaged over about 0.1 eV.", "A label such as Sc1 counts that element's sites, in the structure's order.", "The formation energy is relative to hcp Sc (ferromagnetic in r²SCAN, unlike the real metal; the moments lower that metal by about 40 meV per Sc atom), fcc Rh and fcc Al.", "Our list of phases has no other structure of this formula, so none was compared."], "structure": {"cell": {"a": 4.86, "b": 14.727, "c": 6.444}, "sites": [["Sc", "2a", 0, 0, 0], ["Sc", "2b", 0, 0.5, 0.2265], ["Sc", "4d", 0, 0.1679, 0.6398], ["Sc", "4d", 0, 0.2095, 0.1057], ["Sc", "4d", 0, 0.3909, 0.7862], ["Rh", "4d", 0, 0.3298, 0.4034], ["Al", "2a", 0, 0, 0.43]], "relaxed_in": "r²SCAN", "before_relaxation": {"source": "a calculated one from the Alexandria database", "space_group": "Imm2", "cell": {"a": 4.838, "b": 14.743, "c": 6.483}, "sites": [["Sc", "2a", 0, 0, 0], ["Sc", "2b", 0, 0.5, 0.2231], ["Sc", "4d", 0, 0.167, 0.6383], ["Sc", "4d", 0, 0.2089, 0.1029], ["Sc", "4d", 0, 0.3911, 0.7871], ["Rh", "4d", 0, 0.3303, 0.401], ["Al", "2a", 0, 0, 0.4272]]}}, "values": {"formation_energy_eV_per_atom": -0.465, "energy_above_hull_meV_per_atom": 60, "cohesive_energy_eV_per_atom": 4.71, "band_gap_eV": 0.0, "states_at_fermi_level_per_eV_per_atom": 0.68, "unenhanced_sommerfeld_coefficient_mJ_per_K2_per_mol_of_atoms": 1.6, "density_g_per_cm3": 4.27, "volume_Å3_per_atom": 20.96, "magnetic_order": "none", "dimensions_of_bonding": 3, "is_polar": true, "nearest_neighbours_Å": {"Sc–Rh": 2.61, "Sc–Al": 2.77}, "neighbours": {"Sc1": "1 Al at 2.77 Å and 10 Sc at 3.00 to 3.45 Å", "Sc2": "2 Rh at 2.75 Å, 8 Sc (2 at 3.00, 2 at 3.26 and 4 at 3.51 Å) and 2 Al at 3.09 Å", "Sc3": "1 Al at 2.82 Å, 3 Rh (1 at 2.83 and 2 at 2.96 Å) and 10 Sc at 3.04 to 3.51 Å", "Sc4": "3 Rh (1 at 2.61 and 2 at 2.82 Å) and 8 Sc at 3.04 to 3.50 Å", "Sc5": "1 Rh at 2.63 Å, 2 Al at 3.06 Å and 10 Sc at 3.07 to 3.45 Å", "Rh": "8 Sc at 2.61 to 2.96 Å", "Al": "9 Sc at 2.77 to 3.09 Å"}, "lowest_mixture_of_other_formulas": [{"formula": "Sc50Rh13Al3", "space_group": "Fm-3", "share_of_atoms": 0.643, "formation_energy_eV_per_atom": -0.513, "structure_is_by_analogy": true}, {"formula": "Sc4RhAl", "space_group": "F-43m", "share_of_atoms": 0.331, "formation_energy_eV_per_atom": -0.567, "structure_is_from": "Alexandria"}, {"formula": "Sc3Al", "space_group": "P6_3/mmc", "share_of_atoms": 0.026, "formation_energy_eV_per_atom": -0.295, "structure_is_from": "the Materials Project"}], "energy_above_that_mixture_meV_per_atom": 60}, "notes_on_the_results": {"notes": ["No lower state came from starting with parallel or opposed spins."]}, "run_times": {"relaxation_and_ground_state": ["The learned potential PET-MAD, first guess at the structure, which DFT may not use (11 atoms): 12 s on 4 vCPUs (AMD EPYC).", "r²SCAN single point, 7 runs (11 atoms): from 15 s (144 k-points, light settings) to 46 s (144 k-points, spin-polarised, light settings) on 4 vCPUs (AMD EPYC), summing to 3.8 min.", "r²SCAN single point, 5 runs: from 16 s (11 atoms, 432 k-points) to 56 s (22 atoms, 120 k-points, spin-polarised, light settings) on 16 vCPUs (AMD EPYC), summing to 2.7 min.", "r²SCAN relaxation (11 atoms, 200 k-points, 6 steps): 21 s on 16 vCPUs (AMD EPYC).", "r²SCAN single point with band energies (11 atoms, 200 k-points, bands at 175 k-points): 20 s on 16 vCPUs (AMD EPYC).", "Together these used 69 vCPU-minutes."]}}